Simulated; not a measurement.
{"formula": "Tl2GeSe3", "space_group": "P-1", "property": "point defect", "of": {"defect": "Ge vacancy"}, "method": {"name": "HSE06 supercell at one k-point, with the atoms held where r²SCAN+rVV10 left them after a search in PBEsol, and corrected for its size", "program": "VASP 6.6.1, with our DFT code for the band gap and the permittivities, and pydefect 0.10.1 for the correction"}, "notes": ["Charges from +2 to −4 were calculated, in a supercell of 48 atoms whose images lie 11.2 Å apart. There, at one mean-value k-point, away from Γ, VASP relaxed 55 defect structures with PBEsol, and then, with r²SCAN+rVV10, the best at each charge that the defect held. A relaxation stops, often at its first step in the second functional, once it is predicted to gain under 4 meV more in the first or 8 meV in the second, and that gain is counted. One that runs out of steps may have up to 50 meV left. The size correction (after Kumagai and Oba) uses a static permittivity of 15 to 28 by axis.", "The remaining notes are on the crystal's structure and ground state.", "The gap in r²SCAN+rVV10 is typically 20 to 30% too narrow, by our tests."], "caution": "Some of these results are doubtful; see the notes after them.", "structure": {"cell": {"a": 6.893, "b": 6.885, "c": 8.728, "alpha": 91.09, "beta": 110.97, "gamma": 113.61}, "sites": [["Tl", "2i", 0.1126, 0.4422, 0.3322], ["Tl", "2i", 0.2503, 0.1778, 0.8938], ["Ge", "2i", 0.4318, 0.0483, 0.3126], ["Se", "2i", 0.2245, 0.9656, 0.4932], ["Se", "2i", 0.2357, 0.7755, 0.0794], ["Se", "2i", 0.4842, 0.6025, 0.7353]], "relaxed_in": "r²SCAN+rVV10", "starting_structure": "a calculated one from the Materials Project"}, "values": {"host_band_gap_eV": 1.6, "stable_charges": [2, 0, -2, -4], "further_charges_may_be_stable": true, "transition_levels": [{"charges": "+2/0", "above_valence_band_eV": 0.2, "below_conduction_band_eV": 1.39}, {"charges": "0/-2", "above_valence_band_eV": 1.01, "below_conduction_band_eV": 0.59}, {"charges": "-2/-4", "above_valence_band_eV": 1.3, "below_conduction_band_eV": 0.29}]}, "ground_state": {"method": "r²SCAN+rVV10", "program": "our DFT code", "energy_above_hull_meV_per_atom": 0, "magnetic_order": "none"}, "notes_on_the_results": {"notes": ["VASP then ran HSE06 on eight of the defect's structures and on the perfect cell, with the atoms held. Those are the states that were stable in r²SCAN or might become so, and the hybrid hasn't tested any other charge. The valence-band top is the perfect cell's highest level, moved by r²SCAN's step from its k-point to the true top, and the gap of 1.6 eV is HSE06's by our DFT code. These values leave out spin–orbit coupling, which narrows the ground state's gap by 0.04 eV.", "As the Fermi level rises through the gap, the defect's charge goes from +2 to 0, then −2, then −4. (+2/0) lies 0.20 eV above the valence-band top and 1.39 eV below the conduction-band bottom. It takes more than one electron at once, but there the charge +1 lies 0.09 eV higher, so near that a negative U isn't shown. (0/−2) lies 1.01 eV above the valence-band top and 0.59 eV below the conduction-band bottom. It takes more than one electron at once (negative U), and there the charge −1 lies 0.40 eV higher. (−2/−4) lies 1.30 eV above the valence-band top and 0.29 eV below the conduction-band bottom. It takes more than one electron at once (negative U), and there the charge −3 lies 0.35 eV higher.", "Counting from the valence-band top, the study from r²SCAN+rVV10's energies, in the same gap, has (+2/0) at 0.13 eV; (0/−2) at 0.85 eV; (−2/−4) at 1.12 eV.", "At a charge of −4, one Tl atom nearby moves 1.0 Å towards the site, and then has 3 Se at 2.92 to 3.27 Å, while one other Tl atom moves 0.9 Å towards the site. At a charge of −2, its 4 nearest Se (at first 2.31 to 2.42 Å away) move by up to 0.4 Å outwards and 0.7 Å inwards, and two Se have formed a bond of 2.41 Å. At a charge of 0, one Se atom nearby moves 2.1 Å, into the empty site, and then has 2 Se at 2.33 to 2.39 Å. At a charge of +2, one Se atom nearby moves 2.3 Å, into the empty site, and then has 3 Se at 2.31 to 2.52 Å.", "At a charge of +2 at least one starting structure didn't settle, or rearranged the whole cell, and is left out. At a charge of −2 or above, the vacancy's holes can bond the anions around it in many ways. So further starting structures brought those anions together, or moved one towards the empty site. The most promising new structures, if any, were also relaxed in r²SCAN+rVV10, and count where it finds them clearly lower. A still lower one isn't ruled out. That near the valence-band top, and at so high a charge, (+2/0) may not lie in the gap at all, given the error of the correction for the cell's size. That near the conduction-band bottom, and at so high a charge, (−2/−4) may not lie in the gap at all, given the error of the correction for the cell's size.", "At a charge of +2 it has in effect become Se on Ge's site beside a vacancy of Se. No barrier to that change was calculated, so a plain vacancy may persist, with other levels. Only the nearest neighbours are listed, so longer bonds may be left out."], "on_the_method": {"known_error": "This sort of defect wasn't checked systematically, but donors' levels deeper than 0.1 eV were 0.3 eV from measured ones on average, and anion vacancies' 0.5 eV."}}, "run_times": {"this_property": ["Our DFT code, r²SCAN single point (12 atoms, 36 k-points): 15 s on 4 vCPUs (AMD EPYC).", "Our DFT code, r²SCAN single point (12 atoms, 120 k-points): 12 s on 16 vCPUs (AMD EPYC).", "Our DFT code, r²SCAN single point with band energies, 3 runs (12 atoms, 36 k-points): from 11 s (bands at 75 k-points) to 15 s (bands at 106 k-points) on 16 vCPUs (AMD EPYC), summing to 39 s.", "Our DFT code, HSE06 single point with band energies (12 atoms, 48 k-points, bands at 5 k-points): 2.6 min on 32 vCPUs (Intel Xeon).", "Our DFT code, r²SCAN single point with band energies (12 atoms, 60 k-points, bands at 4 k-points): 34 s on 4 vCPUs (Intel Xeon).", "Our DFT code, r²SCAN DFPT Γ-point phonons, permittivity and Born charges with their ground state (12 atoms, 80 k-points, 180-point k-mesh for the density and further k-points of its own for the field's response): 2.4 min on 16 vCPUs (AMD EPYC).", "Our DFT code, r²SCAN DFPT Γ-point phonons with their ground state (12 atoms, 280 k-points): 3.2 min on 16 vCPUs (AMD EPYC).", "pydefect, finite-size charge corrections, 63 runs: 2 to 5 s each on 4 vCPUs, summing to 2.6 min.", "Its runs, timed or not, include those on the perfect crystal, and the semilocal search for the defect's structures."]}}